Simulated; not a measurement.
{"formula": "La3Pd2CuIn3", "space_group": "P-62m", "property": "surface energy and work function", "of": {"face": "(0 0 0 1)", "terminations": ["La3Cu, with Pd2In3 at 2.09 Å beneath it as cut", "Pd2In3, with La3Cu at 2.09 Å beneath it as cut"]}, "method": {"name": "r²SCAN on a slab", "program": "dft", "known_error": "In our r²SCAN tests, work functions were 0.2 eV too low on average and up to 0.7 (37 faces of 16 crystals), and five elements' mean surface energies within 21% of measurement; compounds' are untested."}, "notes": ["The surface stress is rough: in our test on one face of a metal, it went from 0.8 to 1.9 N/m with the mesh and the thickness.", "The cut breaks 17.5 La–In (3.39 to 3.48 Å), 11.7 La–Pd (3.12 Å) and 5.8 Cu–In (2.78 Å) bonds per nm², for the two new faces together.", "The slab's two sides differ, so its energy and stress are their means, and any pair of numbers is in the order of the terminations.", "The slab is bare and stoichiometric. A learned potential (PET-OMat) chose its cut and starting positions, from which r²SCAN relaxed it, with its middle held. A reconstruction may have been missed, and no other thickness was tried."], "values": {"mean_surface_energy_J_per_m2": 1.23, "work_function_eV": [2.72, 4.23], "mean_tensile_surface_stress_averaged_over_directions_N_per_m": 0.5, "outer_atoms_move_out_from_slab_middle_A": [{"La": -0.17, "Cu": -0.22}, {"Pd": -0.2, "In": 0.01}]}, "structure": {"cell": {"a": 7.696, "c": 4.19}, "sites": [["La", "3f", 0.416, 0, 0], ["Pd", "2d", "1/3", "2/3", 0.5], ["Cu", "1a", 0, 0, 0], ["In", "3g", 0.7623, 0, 0.5]], "relaxed_in": "r²SCAN", "starting_structure": "a calculated one from the Open Quantum Materials Database", "slab": {"atoms": 27, "thickness_A": 12.6, "surface_cell": {"a": 7.7, "b": 7.7, "gamma": 120.0}}}, "ground_state": {"method": "r²SCAN", "program": "dft", "energy_above_hull_meV_per_atom": 0, "magnetic_order": "none"}, "run_times": {"this_property": ["The learned potential PET-OMat, first guess at the structure, which DFT may not use (9 atoms): 9 s on 4 vCPUs (AMD EPYC).", "The learned potential PET-OMat, screening and relaxations of candidate slabs, 3 runs (at most 112 atoms): from 28 s (1 face) to 3.1 min (10 faces) on 16 vCPUs (AMD EPYC), summing to 4.1 min.", "r²SCAN relaxation in a fixed cell, 4 runs (cell with vacuum): from 19 s (27 atoms, 25 k-points, 4 steps) to 6.7 min (72 atoms, 15 k-points, 6 steps) on 16 vCPUs (AMD EPYC), summing to 8.5 min.", "r²SCAN single point, 5 runs: from 22 s (18 atoms, 104 k-points, cell with vacuum) to 5.4 min (72 atoms, 28 k-points, cell with vacuum) on 16 vCPUs, summing to 12 min.", "r²SCAN single point, 3 runs (9 atoms): from 57 s (1,024 k-points) to 3.2 min (1,127 k-points) on 4 vCPUs (Intel Xeon), summing to 7.2 min.", "Together these used 6.9 vCPU-hours.", "These runs were for 4 cuts of its faces together."]}}